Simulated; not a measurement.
{"what": "The passage of one Y atom through monolayer h-BN with a Stone–Wales defect.", "series": ["Metals through monolayer h-BN with a Stone–Wales defect (the metal changes)", "Y through openings in monolayer h-BN (the opening changes)", "Y through sheets with a Stone–Wales defect (the sheet changes)"], "method": "Plane-wave PAW DFT in our DFT code, with a smooth cutoff about 510 eV, Gaussian smearing of 0.01 eV, a dipole correction and a search for lower electronic states at each minimum and top. Structures, and every value that names no other method, are from r²SCAN+rVV10 on Γ alone, at its own lattice constant. The values of HSE06+rVV10, rev-vdW-DF2, RPBE are single points at those structures, and not their own minima or saddles. HSE06's rVV10 has our DFT code's own fitted damping. RPBE has no dispersion. VASP 6.6.1 repeated r²SCAN+rVV10's single points with its own PAW datasets, at 600 eV. The periodic cell is neutral, with one guest, and the sheet free-standing, with no substrate, metal film or field. Energies are static, with no zero-point or thermal terms, and with collinear spin and no spin–orbit coupling.", "search": "The learned potential PET-MAD-S 1.6 proposed the structures: it dropped the atom on up to ten spots of each face (or of one, where they're alike) and put it at 16 random places in the sheet, all within 2.5 Å of the defect's middle, and relaxed 11 ways through, of which 1 had its minima relaxed in DFT. The minima and tops given here were then relaxed in r²SCAN+rVV10, with every atom free and the cell fixed, the tops by a climbing elastic band. The atom was also dropped into the widest channel in r²SCAN+rVV10 itself. The path is the lowest over all those hops, which may be joined through copies by symmetry. Hops that looked far lower than the highest weren't climbed. No path was tried on which the atom stays behind in place of one of the sheet's, so a lower route may exist.", "lab_check": "The barriers are unchecked, as we found no measured one for a metal's passage through a known opening. Against related measurements, mostly on supported sheets or bulk crystals, r²SCAN+rVV10 missed two of our marks. Taking a top under the free atom's energy plus 0.3 eV as passable, it gave 4 of 5 reported outcomes (3 of them inferred with DFT's help), but not the only one that was blocked, Au at bilayer silica. For K on graphene it gave a binding 46% (0.46 eV) stronger, and a height just over 7% lower, than those on graphite, against marks of 25% and 7%. It met our marks on 6 bond lengths in graphene's holes (1.2% off on average; 4 are EXAFS fits of N-doped carbon powders) and on adatoms' sites and magnetism (5 of 6 right, but not Co's site).", "known_errors": "The search can miss a lower path or minimum. A second one, with other random starts and twice the effort, moved 5 of 58 random cases' barriers by over 0.1 eV: one down by 0.4 eV (53%), and four up by 8 to 14%. Another learned potential led DFT to a barrier over 0.1 eV lower in 2 of 27 (by 4 to 5%), and to such a deeper minimum in 1 of 28 (by 7% of its binding). Cells about twice as large moved 10 barriers by 0.05 eV on average (1.5% of their mean, but 45% of the smallest), and their binding energies by up to 7%, though the cases that depend most on the k-mesh weren't among them. In 4 cases VASP, on the same structures, differed by up to 0.02 eV in the barrier (at most 8%) and up to 0.13 eV in the binding energy (29% of that one).", "definitions": "A minimum counts if the guest has pulled none of the sheet's atoms from its place and lies within 3.3 Å of the defect's axis, or else only where no other was found. A landing is the lowest such one that an atom dropped from that side relaxed into, which can lie within the sheet, or at which the proposed paths stopped at over 0.5 Å from the middle on that side, if the way from there has the same top. A barrier is the path's top over that landing, so it leaves out the energy to get away again afterwards. The binding energy is the free atom's and the empty sheet's, less that of the deepest minimum that counts, which needn't lie on the path. A height is over the sheet's middle plane, as that lies about the atom. The solid metal is hcp Y.", "empty_sheet": {"cell": "B36N36", "unstrained_lattice_constant_A": 2.499, "faces_are_alike": false, "widest_straight_channel_radius_to_the_nuclei_A": 1.52, "buckling_A": 1.64, "cell_moment_muB": {"r²SCAN+rVV10": 0.0, "HSE06+rVV10": 0.0, "rev-vdW-DF2": 0.0, "RPBE": 0.0, "r²SCAN+rVV10 in VASP": 0.0}, "highest_filled_and_lowest_empty_level_from_the_upper_vacuum_eV": {"r²SCAN+rVV10": [-5.66, -1.74], "HSE06+rVV10": [-6.22, -1.52]}, "about": "This is the lowest form that was found from starts near the plain cut. One whose atoms have hopped to other sites could be lower.", "largest_move_as_the_opening_relaxed_A": 0.89}, "free_atom_moment_muB": {"r²SCAN+rVV10": 1.0, "HSE06+rVV10": 1.0, "rev-vdW-DF2": 1.0, "RPBE": 1.0, "r²SCAN+rVV10 in VASP": 1.0}, "outcome": "In the atom's deepest minimum the rotated bond has turned back, so the defect is gone, which gains the sheet alone 7.2 eV in r²SCAN+rVV10. The lowest path that was found goes by way of that healed sheet, so its top is no barrier for passing through the defect, and neither that nor a binding energy is given.", "landing_from_above": {"height_A": 1.95, "nearest_neighbours_A": {"N": [2.39, 2.54, 2.59], "B": [2.4, 2.48, 2.71]}, "guest_hirshfeld_moment_muB": 0.86, "guest_bader_charge_e": 1.05, "largest_move_of_a_sheet_atom_A": 0.33, "cell_moment_muB": {"r²SCAN+rVV10": 1.0, "HSE06+rVV10": 1.0, "rev-vdW-DF2": 1.0, "RPBE": 1.0, "r²SCAN+rVV10 in VASP": 1.0}, "highest_filled_and_lowest_empty_level_from_the_upper_vacuum_eV": {"r²SCAN+rVV10": [-3.43, -2.35], "HSE06+rVV10": [-3.6, -2.23]}}, "landing_from_below": {"height_A": -1.95, "nearest_neighbours_A": {"N": [2.39, 2.55, 2.58], "B": [2.4, 2.48, 2.72]}, "guest_hirshfeld_moment_muB": 0.86, "guest_bader_charge_e": 1.05, "largest_move_of_a_sheet_atom_A": 1.62, "cell_moment_muB": {"r²SCAN+rVV10": 1.0, "HSE06+rVV10": 1.0, "rev-vdW-DF2": 1.0, "RPBE": 1.0, "r²SCAN+rVV10 in VASP": 1.0}, "highest_filled_and_lowest_empty_level_from_the_upper_vacuum_eV": {"r²SCAN+rVV10": [-3.47, -2.4], "HSE06+rVV10": [-3.63, -2.26]}}, "deepest_minimum": {"height_A": 2.36, "nearest_neighbours_A": {"N": [2.68, 2.77, 2.78], "B": [2.73, 2.74, 2.88]}, "guest_hirshfeld_moment_muB": 0.64, "guest_bader_charge_e": 0.41, "sheet_bonds_opened": ["B–B from 1.69 to 2.54 Å", "N–N from 1.45 to 2.52 Å"], "sheet_bonds_made": ["B–N from 2.47 to 1.44 Å", "B–N from 2.64 to 1.45 Å"], "largest_move_of_a_sheet_atom_A": 1.05, "cell_moment_muB": {"r²SCAN+rVV10": 1.0, "HSE06+rVV10": 1.0, "rev-vdW-DF2": 1.0, "RPBE": 1.0, "r²SCAN+rVV10 in VASP": 3.0}, "highest_filled_and_lowest_empty_level_from_the_upper_vacuum_eV": {"r²SCAN+rVV10": [-3.21, -2.05], "HSE06+rVV10": [-3.51, -2.07]}}, "top_of_the_path": {"nearest_neighbours_A": {"N": [2.69, 2.77, 2.77], "B": [2.72, 2.75, 2.86]}, "guest_hirshfeld_moment_muB": 0.65, "guest_bader_charge_e": 0.41, "largest_move_of_a_sheet_atom_A": 1.06, "cell_moment_muB": {"r²SCAN+rVV10": 1.0, "HSE06+rVV10": 1.0, "rev-vdW-DF2": 1.0, "RPBE": 1.0, "r²SCAN+rVV10 in VASP": 1.0}, "highest_filled_and_lowest_empty_level_from_the_upper_vacuum_eV": {"r²SCAN+rVV10": [-2.85, -1.84], "HSE06+rVV10": [-3.09, -1.7]}, "energy_of_bending_the_sheet_alone_eV": 0.35}, "path": {"about": "From above to below, in r²SCAN+rVV10. Energies count from the landing from above, and the images' include the smearing's entropy.", "steps": [{"minimum_eV": 0.0, "height_A": 1.95, "nearest_neighbours_A": {"N": [2.39, 2.54, 2.59], "B": [2.4, 2.48, 2.71]}}, {"hop": "climbed", "images_height_A": [1.95, 1.97, 2.09, 2.2, 2.12], "images_eV": [0.0, 0.03, 0.28, 0.59, 0.46], "images_cell_moment_muB": [1.0, 1.0, 1.0, 3.0, 3.0]}, {"minimum_eV": 0.46, "height_A": 2.12, "nearest_neighbours_A": {"N": [2.57, 2.71, 2.75], "B": [2.61, 2.62, 2.73, 2.82]}}, {"hop": "not climbed, as it looked far lower than the highest"}, {"minimum_eV": -2.97, "height_A": 1.28, "nearest_neighbours_A": {"N": [2.13, 2.14, 2.51, 2.74, 2.75], "B": [2.52, 2.53, 2.64, 2.78, 2.79]}}, {"hop": "not climbed, as it looked far lower than the highest"}, {"minimum_eV": -6.01, "height_A": 2.36, "nearest_neighbours_A": {"N": [2.68, 2.77, 2.78], "B": [2.73, 2.74, 2.88]}}, {"hop": "not climbed, as it looked far lower than the highest"}, {"minimum_eV": -3.06, "height_A": 2.0, "nearest_neighbours_A": {"N": [2.13, 2.13, 2.53], "B": [2.58]}}, {"hop": "not climbed, as it looked far lower than the highest"}, {"minimum_eV": -3.25, "height_A": 1.57, "nearest_neighbours_A": {"N": [2.11, 2.15, 2.3], "B": [2.46, 2.79, 2.82]}}, {"hop": "climbed", "images_height_A": [1.57, 1.51, 1.06, 0.16, -0.76, -1.16, -1.28], "images_eV": [-3.25, -3.09, -2.38, -1.52, -2.51, -2.92, -2.97], "images_cell_moment_muB": [1.0, 1.0, 1.0, 1.0, 1.0, 1.0, 1.0]}, {"minimum_eV": -2.97, "height_A": -1.28, "nearest_neighbours_A": {"N": [2.13, 2.14, 2.5, 2.74, 2.75], "B": [2.52, 2.53, 2.64, 2.78, 2.79]}}, {"hop": "climbed", "images_height_A": [-1.28, -1.63, -1.7, -1.98, -2.17, -2.39, -2.44, -2.55, -2.36], "images_eV": [-2.97, -2.89, -2.75, -1.97, -2.02, -5.02, -5.95, -5.92, -5.98], "images_cell_moment_muB": [1.0, 1.0, 1.0, 1.0, 1.0, 1.0, 1.0, 1.0, 3.0]}, {"minimum_eV": -6.01, "height_A": -2.36, "nearest_neighbours_A": {"N": [2.69, 2.77, 2.77], "B": [2.73, 2.73, 2.88]}}, {"hop": "climbed", "images_height_A": [-2.36, -2.52, -2.52, -2.67, -2.72, -2.42, -2.3, -2.26, -2.08], "images_eV": [-5.98, -4.52, 0.56, 1.06, 1.18, 1.15, 1.43, 1.12, 0.63], "images_cell_moment_muB": [3.0, 1.0, 1.0, 1.0, 1.0, 1.0, 1.0, 3.0, 1.0]}, {"minimum_eV": 0.63, "height_A": -2.08, "nearest_neighbours_A": {"B": [2.42, 2.67, 2.78], "N": [2.5, 2.53, 2.64]}}, {"hop": "climbed", "images_height_A": [-2.08, -1.96, -2.04, -2.48, -2.54, -2.53], "images_eV": [0.63, 0.0, 0.15, 0.84, 0.7, 0.56], "images_cell_moment_muB": [1.0, 1.0, 1.0, 1.0, 1.0, 1.0], "its_dips_relaxed": [{"minimum_eV": 0.0, "height_A": -1.95, "nearest_neighbours_A": {"N": [2.39, 2.54, 2.59], "B": [2.4, 2.48, 2.71]}}]}, {"minimum_eV": 0.56, "height_A": -2.53, "nearest_neighbours_A": {"N": [2.58, 2.75], "B": [2.72, 2.75, 2.76]}}, {"hop": "not climbed, as it looked far lower than the highest"}, {"minimum_eV": 0.0, "height_A": -1.95, "nearest_neighbours_A": {"N": [2.39, 2.55, 2.58], "B": [2.4, 2.48, 2.72]}}], "crosses_this_far_from_the_axis_A": 0.4}, "structures": {"about": "Cartesian positions in Å, from r²SCAN+rVV10, of the guest and of 24 of the sheet's atoms about its way.", "cell": [[14.996, 0.0, 0.0], [-7.498, 12.987, 0.0], [0.0, 0.0, 14.0]], "empty": ["B -0.38 -0.44 -0.41", "N 0.29 0.62 0.12", "B 1.82 -3.98 -0.34", "B 0.43 -1.92 -0.59", "N 1.75 -2.51 -0.36", "B 2.96 -1.73 -0.09", "N -3.11 -6.85 0.12", "B -5.66 -3.97 -0.13", "N -4.41 -4.72 -0.18", "N -5.67 -2.53 -0.25", "N -4.33 -0.40 -0.32", "B -1.87 -6.19 -0.17", "N -0.61 -6.90 -0.13", "B -3.17 -4.06 -0.45", "N -1.92 -4.80 -0.48", "B -4.41 -1.85 -0.41", "N -3.21 -2.63 -0.62", "B -3.01 0.27 -0.32", "N -1.82 -0.55 -0.58", "B 0.65 -6.20 -0.24", "B -0.67 -4.13 -0.63", "N 0.61 -4.77 -0.45", "B -1.95 -1.98 -0.74", "N -0.71 -2.74 -0.86"], "landing_from_above": ["Y -0.50 -1.39 1.46", "B -0.27 -0.37 -0.71", "N 0.27 0.54 0.29", "B 1.82 -3.96 -0.31", "B 0.46 -1.82 -0.79", "N 1.75 -2.48 -0.35", "B 2.97 -1.73 -0.07", "N -3.12 -6.85 0.08", "B -5.67 -3.98 -0.15", "N -4.42 -4.72 -0.20", "N -5.68 -2.54 -0.26", "N -4.32 -0.41 -0.32", "B -1.88 -6.19 -0.18", "N -0.61 -6.90 -0.13", "B -3.19 -4.06 -0.47", "N -1.93 -4.79 -0.46", "B -4.42 -1.85 -0.43", "N -3.23 -2.64 -0.66", "B -3.01 0.26 -0.30", "N -1.80 -0.56 -0.55", "B 0.64 -6.19 -0.23", "B -0.67 -4.11 -0.57", "N 0.61 -4.76 -0.41", "B -1.97 -1.98 -0.74", "N -0.72 -2.71 -0.76"], "landing_from_below": ["Y -0.48 -1.41 -1.46", "B -0.27 -0.37 0.69", "N 0.26 0.54 -0.30", "B 1.82 -3.96 0.30", "B 0.46 -1.82 0.79", "N 1.75 -2.48 0.33", "B 2.97 -1.73 0.06", "N -3.12 -6.85 -0.08", "B -5.67 -3.98 0.16", "N -4.42 -4.72 0.21", "N -5.68 -2.54 0.27", "N -4.32 -0.41 0.32", "B -1.88 -6.19 0.18", "N -0.61 -6.90 0.13", "B -3.19 -4.06 0.48", "N -1.93 -4.79 0.46", "B -4.42 -1.85 0.43", "N -3.23 -2.64 0.67", "B -3.01 0.26 0.30", "N -1.79 -0.56 0.54", "B 0.64 -6.19 0.23", "B -0.67 -4.11 0.57", "N 0.61 -4.75 0.41", "B -1.97 -1.98 0.73", "N -0.72 -2.70 0.76"], "deepest_minimum": ["Y -0.75 -1.02 2.40", "B -0.63 0.38 0.05", "N 0.62 -0.37 0.07", "B 1.88 -3.97 -0.03", "B 0.64 -1.81 0.00", "N 1.88 -2.53 -0.05", "B 3.13 -1.80 -0.03", "N -3.12 -6.85 0.01", "B -5.63 -3.97 -0.02", "N -4.38 -4.69 -0.02", "N -5.63 -2.53 -0.02", "N -4.37 -0.36 0.01", "B -1.87 -6.13 0.02", "N -0.62 -6.86 0.02", "B -3.13 -3.97 0.00", "N -1.87 -4.69 0.03", "B -4.38 -1.81 -0.01", "N -3.14 -2.53 -0.02", "B -3.13 0.37 0.04", "N -1.87 -0.36 0.05", "B 0.63 -6.14 0.01", "B -0.62 -3.98 0.05", "N 0.63 -4.69 0.01", "B -1.90 -1.81 0.06", "N -0.62 -2.52 0.08"], "top_of_the_path": ["Y -3.04 -5.42 -1.90", "B -0.40 -0.49 -0.52", "N 0.29 0.65 -0.78", "B 1.83 -3.98 -0.05", "B 0.42 -1.94 -0.23", "N 1.75 -2.53 -0.24", "B 2.98 -1.74 -0.34", "N -3.12 -6.86 0.46", "B -5.67 -3.96 0.25", "N -4.41 -4.70 0.39", "N -5.67 -2.52 0.13", "N -4.33 -0.40 -0.10", "B -1.84 -6.20 0.44", "N -0.58 -6.91 0.38", "B -3.15 -4.00 0.42", "N -1.91 -4.77 0.44", "B -4.40 -1.83 0.13", "N -3.19 -2.58 0.36", "B -3.02 0.27 -0.25", "N -1.83 -0.57 -0.24", "B 0.66 -6.20 0.21", "B -0.64 -4.09 0.30", "N 0.63 -4.76 0.19", "B -1.94 -1.95 0.14", "N -0.70 -2.70 0.20"]}, "run_times": ["relaxation with r²SCAN+rVV10 in our DFT code (2 atoms): 4 s on 8 vCPUs (AMD EPYC).", "starting structures, relaxed by the learned potential PET-MAD-S 1.6 (72 atoms): 128 s on 4 vCPUs (AMD EPYC).", "r²SCAN+rVV10 relaxations in our DFT code, with searches for lower electronic states, 22 runs (72 to 73 atoms): 30 to 782 s each on 16 vCPUs (AMD EPYC, Intel Xeon).", "a search for resting places and paths, by the learned potential PET-MAD-S 1.6 (73 atoms): 1,804 s on 8 vCPUs (Intel Xeon).", "r²SCAN+rVV10 climbing elastic band in our DFT code, with a search for lower electronic states at its top, 5 runs (73 atoms): 385 to 6,109 s each on 16 vCPUs (AMD EPYC, Intel Xeon).", "single points in our DFT code, with searches for lower electronic states, by r²SCAN+rVV10, rev-vdW-DF2, RPBE, 6 runs (1 to 73 atoms): 46 to 381 s each on 16 vCPUs (AMD EPYC, Intel Xeon).", "HSE06+rVV10 single point in our DFT code, started from r²SCAN+rVV10's, with searches for lower electronic states, 4 runs (73 atoms): 19 to 37 s each on one H100.", "single points in our DFT code, with searches for lower electronic states, by r²SCAN+rVV10 (72 atoms): 23 s on 16 vCPUs (AMD EPYC).", "HSE06+rVV10 single point in our DFT code, started from r²SCAN+rVV10's, with searches for lower electronic states, 2 runs (1 to 72 atoms): 19 to 21 s each on one H200.", "r²SCAN+rVV10 relaxation of the solid metal in our DFT code (2 atoms): 53 s on 8 vCPUs (AMD EPYC)."]}